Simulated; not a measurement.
{"formula": "Tl3Sc(PO4)2", "space_group": "P-3m1", "property": "spin–orbit splittings at the band edges", "method": {"name": "r²SCAN with spin–orbit coupling", "program": "dft", "known_error": "In our tests on 11 semiconductors with no atom heavier than tellurium, r²SCAN's split-off energies were typically 5% under the measured ones (in Carrier and Wei, arXiv:cond-mat/0403409), while its gaps are usually too narrow, and its spin splittings have had only one test against measurement (Sakano et al., arXiv:1205.3005)."}, "notes": ["The bands, and so the gap, were made self-consistent with spin–orbit coupling, with no atom moved.", "The crystal has an inversion, which with time reversal keeps every level twofold, so no band's spins are split.", "The remaining notes are on the crystal's structure and ground state.", "The gap in r²SCAN is typically 20 to 30% too narrow, by our tests.", "With spin–orbit coupling a gap in r²SCAN is usually too narrow, so it needn't be nearer the real one than the gap without."], "structure": {"cell": {"a": 5.493, "c": 8.17}, "sites": [["Tl", "1a", 0, 0, 0], ["Tl", "2d", "1/3", "2/3", 0.2245], ["Sc", "1b", 0, 0, 0.5], ["P", "2d", "1/3", "2/3", 0.7103], ["O", "2d", "1/3", "2/3", 0.8972], ["O", "6i", 0.1799, 0.8201, 0.6477]], "relaxed_in": "r²SCAN", "starting_structure": "a calculated one, made by putting other elements into a structure from the Materials Project or the Crystallography Open Database and relaxing it with the learned potential PET-OMat"}, "values": {"r²SCAN_gap_without_the_coupling_eV": 3.89, "r²SCAN_gap_with_the_coupling_eV": 3.66, "valence_top_at": "M", "conduction_bottom_at": "Γ", "valence_spin_splitting_meV": 0, "valence_spin_splitting_coefficient_α_eV_Å": 0, "conduction_spin_splitting_meV": 0, "conduction_spin_splitting_coefficient_α_eV_Å": 0}, "ground_state": {"method": "r²SCAN", "program": "dft", "energy_above_hull_meV_per_atom": 25, "magnetic_order": "none"}, "notes_on_the_results": {"notes": ["Without the coupling, neither edge is a threefold level that lies clear of the other bands, so no split-off energy is given."]}, "run_times": {"this_property": ["r²SCAN+SOC single point with band energies (14 atoms, 75 k-points, with a search for the band edges over many further k-points): 12 s on 16 vCPUs (Intel Xeon)."]}}